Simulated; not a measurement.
{"fragment": "Al(CH2CHCH2)(CH3)2", "formula": "AlC5H11", "face": "NiAl(100)", "about": "Part of a network of reactions for the thermal atomic layer deposition of NiAl on itself. The slab was cut from the crystal at rev-vdW-DF2's lattice (a = 2.881 Å), and is 8.6 Å thick, with its lowest 57% of atoms held and Al outermost. In rev-vdW-DF2 its surface energy is 26% above that of the lowest face that was tried, (110), at chemical potentials midway between those of the film's equilibria with its two neighbouring solids. In rev-vdW-DF2's tests of this slab with Cl, CO and an adatom, a finer k-mesh than the energies' moved an energy of adsorption by up to 0.02 eV (1.4%), a wider cell (where the site was the same) by 0.007 eV (0.4%), and more held layers by 0.03 eV (1.9%), where the percentages are of those energies' mean size.", "method": "Plane-wave PAW DFT. rev-vdW-DF2 made the structures and vibrations, from starts that learned potentials proposed, and r²SCAN+rVV10, optB88-vdW and RPBE are single points on those structures. optB88-vdW is close kin to rev-vdW-DF2, so their agreement shows little, and RPBE has no dispersion, so it binds large fragments too weakly. A star marks what is adsorbed. Each fragment is alone in its cell on a clean face, where a film that grows is crowded and rough. Energies are electronic, with no zero-point energy unless they say so. The slab is Al48Ni36, with its lowest 48 atoms held, in a cell of 1.00 nm² by 27.5 Å, with a dipole correction. Its k-mesh is 2×2 shifted for structures and 3×3 shifted for energies, which are extrapolated from a Gaussian smearing of 0.2 eV. Each energy had a search for lower electronic states. rev-vdW-DF2's also tested for a magnet, and the other methods have spin only where it found one. Free molecules and solids were relaxed in rev-vdW-DF2 too, in cells and meshes of their own, and each method has one cutoff for them and the slab. Atoms count as bonded within 1.22 times the sum of their covalent radii plus 0.1 Å, and hollows of different stacking aren't told apart. Wavenumbers are with the slab held still, so by the reduced mass the stretch of a bond to one of its atoms is too low, by up to about half where that atom is much the lighter.", "search": "The learned potential PET-MAD relaxed 112 starts, which were made by docking it at random sites. It then tried 96 changes to the lowest. Another learned potential relaxed 144 more starts. DFT relaxed 4 of the proposed structures.", "known_errors": ["Against 9 binding energies of H, O and small molecules on Ru, Rh and Ir, derived from measurements, the mean absolute error was 0.33 eV (29% of the mean size) in rev-vdW-DF2, 0.49 (43%) in r²SCAN+rVV10, 0.33 (29%) in optB88-vdW and 0.29 (25%) in RPBE. In rev-vdW-DF2, all of them were too strong. RPBE's error is mostly that of NH₃ and two alkanes, which it binds too weakly or not at all. In rev-vdW-DF2, 7 differences between them of over 0.2 eV (0.61 on average) were 25% off, and 100% had the right sign. So rev-vdW-DF2 missed our pass mark (0.2 eV and 25%, with differences under 50% off and 85% right in sign). Trends between faces are barely tested. No measured case had a halogen, a precursor or a large ligand, or was on Mo or a compound.", "In all 26 whole reactions that were checked against tabulated enthalpies (of metal halides, carbonyls and RuO₄), all four methods put the way from the gaseous precursor to the film too far uphill, by a mean 1.6 to 1.9 eV a molecule (47% to 57% of the mean size). Their spread doesn't show this error, and how it's shared among the steps is unknown.", "A random 75 early fragments were searched again, about three times as hard and from another seed. In rev-vdW-DF2 that found a state over 0.1 eV lower (3% of a mean formation energy) in 6 of them, by at most 0.8 eV. The larger ones among them had had about 50 to 65 starts on PET-MAD, where later ones have 112."], "first_starts_that_became_something_else_on_PET-MAD": {"Al(CH2CHCH2)(CH3)* + CH3*": 17, "Al(CH3)2* + CH2CHCH2*": 7, "Al(CH3)* + CH2CHCH2* + CH3*": 7, "Al(CH2CHCH2)* + 2 CH3*": 1}, "adsorption_energy_eV": {"reaction": "Al(CH2CHCH2)(CH3)2(g) → Al(CH2CHCH2)(CH3)2*", "rev-vdW-DF2": -2.67, "r²SCAN+rVV10": -2.8, "optB88-vdW": -2.75, "RPBE": -1.39, "range": "1.41 eV, 59% of their mean size (0.13 eV without RPBE)", "signs": "agree"}, "formation_energy_eV": {"reaction": "Al(solid) + 5 CH4(g) → Al(CH2CHCH2)(CH3)2* + 4.5 H2(g)", "rev-vdW-DF2": 1.94, "r²SCAN+rVV10": 2.24, "optB88-vdW": 1.65, "RPBE": 3.65, "range": "2.00 eV, 84% of their mean size (0.59 eV without RPBE)", "signs": "agree"}, "desorption": {"about": "Whole, by detailed balance with an ideal gas, assuming that every collision sticks with no barrier, on 15 sites a nm². It may react sooner. The adsorbate's atoms vibrate harmonically on a rigid slab, with imaginary modes and those under 50 cm⁻¹ raised to that, which understates the entropy of what is loosely bound.", "°C": [200, 300, 400], "rev-vdW-DF2_zero_point_change_on_adsorbing_eV": -0.03, "free_energy_of_adsorption_at_10_Pa_eV": {"rev-vdW-DF2": [-1.2, -0.89, -0.58], "r²SCAN+rVV10": [-1.33, -1.02, -0.71], "optB88-vdW": [-1.28, -0.97, -0.66], "RPBE": [0.08, 0.39, 0.7]}, "log10_rate_constant_per_s": {"rev-vdW-DF2": [-8.9, -3.9, -0.5], "r²SCAN+rVV10": [-10.3, -5.1, -1.5], "optB88-vdW": [-9.7, -4.6, -1.1], "RPBE": [4.8, 7.3, 9.1], "range": [15.1, 12.4, 10.6], "range_without_RPBE": [1.4, 1.2, 1.0]}}, "in_rev-vdW-DF2": {"bonded": "Al to 2 Al; C to 1 Al (×3)", "bonds_to_the_slab_Å": {"Al1–Al(s)": [2.64, 2.9], "C2–Al(s)": [2.03], "C7–Al(s)": [2.02], "C10–Al(s)": [2.12]}, "own_bonds_Å": {"Al1–C5": 2.01, "C2–C5": 1.53, "C5–C7": 1.53, "Al1–C10": 2.29, "Al1–C14": 1.98}, "bader_charge_e": -1.65, "bader_charges_e": {"Al1": 1.95, "C2": -0.64, "C5": -0.58, "C7": -0.64, "C10": -0.85, "C14": -0.7}, "work_function_eV": {"clean": 4.22, "with_it": 4.28}, "largest_move_of_a_slab_atom_Å": 0.21, "wavenumbers_cm-1": "61 88 96 112 121 133 145 215 226 243 283 297 376 385 444 470 534 549 605 611 633 636 656 666 845 932 984 1009 1050 1115 1163 1168 1210 1218 1356 1366 1383 1391 1394 1404 2774 2791 2802 2870 2902 2910 2918 2929 2992 2995 2996", "poses_and_their_eV_above_it_on_the_structures_mesh": [["Al to 2 Al; C to 1 Al (×3)", 0.0], ["Al to 2 Al; C to 1 Al (×3)", 0.15], ["Al to 4 Al and 1 Ni; C to 1 Al (×4)", 0.18]], "structure_Å": "Al1 0.00 0.00 2.43; C2 -2.99 0.12 2.20; H3 -3.93 0.68 2.43; H4 -3.11 -0.86 2.69; C5 -1.78 0.89 2.73; H6 -1.85 0.95 3.84; C7 -1.70 2.30 2.14; H8 -0.88 2.89 2.59; H9 -2.64 2.88 2.35; C10 -0.59 -2.20 2.24; H11 0.33 -2.72 2.54; H12 -1.01 -1.71 3.14; H13 -1.36 -2.98 2.06; C14 1.35 -0.16 3.87; H15 2.17 -0.84 3.59; H16 0.90 -0.53 4.81; H17 1.80 0.82 4.08; Al(s) 0.93 0.65 0.04; Al(s) -0.61 -1.71 0.17; Al(s) -3.10 -0.12 0.19; Al(s) -1.51 2.28 0.14"}, "run_times": ["a search for a fragment's poses with the learned potential PET-MAD (101 atoms): 937 s on 16 vCPUs (Intel Xeon).", "relaxations with a learned potential, and not DFT (101 atoms): 47 s on one shared H100.", "rev-vdW-DF2 relaxation of a slab, 5 runs (84 to 101 atoms): 53 to 475 s each on 16 vCPUs (AMD EPYC, Intel Xeon).", "rev-vdW-DF2 single point on a slab, with a search for lower electronic states, 3 runs (84 to 101 atoms): 37 to 415 s each on 16 vCPUs (AMD EPYC, Intel Xeon).", "r²SCAN+rVV10 single point on a slab, with a search for lower electronic states, 2 runs (84 to 101 atoms): 130 to 203 s each on 16 vCPUs (AMD EPYC).", "optB88-vdW single point on a slab, with a search for lower electronic states, 2 runs (84 to 101 atoms): 66 to 73 s each on 16 vCPUs (Intel Xeon).", "RPBE single point on a slab, with a search for lower electronic states, 2 runs (84 to 101 atoms): 40 to 44 s each on 16 vCPUs (AMD EPYC, Intel Xeon).", "rev-vdW-DF2 force constants of an adsorbate by finite differences in the DFT code, 3 runs (101 atoms): 510 to 561 s each on 16 vCPUs (AMD EPYC, Intel Xeon)."]}